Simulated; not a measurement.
{"formula": "BaLa2Zn", "space_group": "P4/mmm", "property": "a calculation that gave no result", "of": {"calculation": "magnetocrystalline anisotropy", "settings": {"functional": "r2SCAN", "self-consistent": false}}, "method": {"name": "magnetocrystalline anisotropy, for the crystal as relaxed in r²SCAN", "program": "dft"}, "caution": "The crystal's structure or ground state is in some doubt; see the notes after the results.", "structure": {"cell": {"a": 3.896, "c": 10.029}, "sites": [["Ba", "1a", 0, 0, 0], ["La", "2h", 0.5, 0.5, 0.3394], ["Zn", "1b", 0, 0, 0.5]], "relaxed_in": "r²SCAN", "starting_structure": "a calculated one from the Alexandria database"}, "ground_state": {"method": "r²SCAN", "program": "dft", "energy_above_hull_meV_per_atom": 75, "magnetic_order": "antiferromagnetic"}, "notes_on_the_results": {"notes": ["The anisotropy is not settled, since the spins' response to spin–orbit coupling could not be solved.", "The remaining notes are on the crystal's structure and ground state.", "DFT often gives a metal weak moments that the real one lacks, so this one's may not be real."]}, "run_times": {"this_calculation": ["r²SCAN single point with force-theorem magnetic anisotropy, stopped by an error, 2 runs (8 atoms, 128 k-points, spin-polarised): 34 s to 1.9 min each on 16 vCPUs."]}}